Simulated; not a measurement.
{"material": "In(101) on WO₂(100) (tugarinovite structure)", "family": "metal films on metallic oxides", "design": {"metal": "In(101)", "substrate": "WO2(100)"}, "interface": "In(101) on WO₂(100) (tugarinovite structure)", "metal_structure": "body-centred tetragonal", "model": "A clean film on a clean face, at 0 K. It is strained to a common cell with at least six of its atoms to a layer, and never to a smaller one or a multiple of that, even where the two lattices match, so it usually meets the face at many different sites. The work of adhesion is the work to part them, or twice the metal's surface energy if that is less. The contact angle follows from it by the Young–Dupré equation.", "method": "r²SCAN+rVV10 with PAW at 450 eV, in the DFT code. The learned potential PET-MAD searched for the face's reconstruction and the film's placing, and DFT relaxed the lowest that it found, with the ceramic's lower half held and the film's outer layers rigid. There is no dipole correction. Each material's crystal and surface energy, and an insulator's band edges, were calculated once beforehand, and aren't among this design's timed runs.", "check_against_measurements": {"summary": "No measurement of wetting was found for these crystals, so the values are unchecked. On insulating oxides and halides, the same method's changes were 0.73 J/m² off, against 0.84 for predicting none.", "properties": {}}, "known_limit": "There is no Hubbard U, and no spin unless the metal is a magnet, so the oxide's metal ions at the cut face may be poorly described.", "work_of_adhesion_J_per_m2": 0.99, "work_to_part_J_per_m2": 0.99, "work_to_part_before_sides_relax_J_per_m2": 1.37, "work_to_part_by_PET_MAD_J_per_m2": 0.73, "given_back_as_sides_relax_J_per_m2": {"film": 0.15, "ceramic": 0.23}, "contact_angle_degrees": 24, "metal_surface_energy_J_per_m2": 0.52, "ceramic_surface_energy_mean_of_both_faces_J_per_m2": 1.91, "first_layer_above_highest_ceramic_atom_angstrom": 2.14, "first_layer_to_nearest_ceramic_atom": {"In–O": {"least_angstrom": 2.36, "mean_angstrom": 2.73, "film_atoms": 6, "film_atoms_near_the_least": 4, "near_means_within_angstrom": 0.35}, "In–W": {"least_angstrom": 2.98, "mean_angstrom": 3.19, "film_atoms": 6, "film_atoms_near_the_least": 4, "near_means_within_angstrom": 0.35}}, "in_the_top_angstrom_of_a_cell_of_the_bare_face": "2 O and 2 W", "area_angstrom2": 55.5, "film_principal_strains": [0.0116, -0.0382], "angle_as_laid_between_film_shortest_in_plane_bond_and_face_shortest_repeat_degrees": 0.0, "k_mesh": [5, 3, 1], "crystals": ["WO₂ is indexed in P21/c, with a = 5.550 Å, b = 4.898 Å, c = 5.660 Å, β = 120.7°, as DFT relaxed it. It started from the Crystallography Open Database's entry 1548686, which PET-MAD relaxed first."], "structure_relaxed_by_PET_MAD": {"cell_angstrom": [[0.0, 5.66, 0.0], [-9.797, 0.0, 0.0], [0.0, 0.0, 30.051]], "elements": ["O", "O", "O", "O", "W", "W", "W", "W", "O", "O", "O", "O", "O", "O", "O", "O", "W", "W", "W", "W", "O", "O", "O", "O", "O", "O", "O", "O", "W", "W", "W", "W", "O", "O", "O", "O", "O", "O", "O", "O", "W", "W", "W", "W", "O", "O", "O", "O", "In", "In", "In", "In", "In", "In", "In", "In", "In", "In", "In", "In", "In", "In", "In", "In", "In", "In", "In", "In", "In", "In", "In", "In"], "positions_angstrom": [[-1.334, 4.989, 5.501], [-6.232, 4.989, 5.501], [-1.116, 2.159, 5.5], [-6.015, 2.159, 5.5], [-0.146, 0.552, 6.256], [-5.044, 0.552, 6.256], [-2.304, 3.383, 6.255], [-7.203, 3.383, 6.255], [-3.549, 1.851, 6.683], [-8.447, 1.851, 6.683], [-3.8, 4.68, 6.681], [-8.698, 4.68, 6.681], [-1.368, 3.849, 7.868], [-6.266, 3.849, 7.868], [-1.082, 1.018, 7.869], [-5.981, 1.018, 7.869], [-2.514, 2.26, 8.403], [-7.413, 2.26, 8.403], [-4.834, 5.09, 8.404], [-9.732, 5.09, 8.404], [-3.93, 3.421, 9.163], [-8.828, 3.421, 9.163], [-3.418, 0.591, 9.163], [-8.316, 0.591, 9.163], [-1.498, 2.262, 10.209], [-6.387, 2.248, 10.19], [-0.95, 5.093, 10.21], [-5.858, 5.08, 10.192], [-0.05, 3.402, 11.008], [-4.946, 3.394, 10.986], [-2.399, 0.574, 11.009], [-7.3, 0.565, 10.988], [-3.838, 1.81, 11.515], [-8.736, 1.801, 11.499], [-3.509, 4.63, 11.496], [-8.408, 4.638, 11.512], [-1.357, 0.984, 12.705], [-6.244, 0.986, 12.604], [-1.09, 3.812, 12.706], [-6.003, 3.813, 12.602], [-2.563, 5.106, 13.21], [-7.434, 5.119, 13.216], [-4.814, 2.288, 13.217], [-9.685, 2.275, 13.209], [-3.568, 3.522, 13.862], [-8.366, 3.482, 13.878], [-3.878, 0.654, 13.879], [-8.675, 0.691, 13.865], [-8.447, 5.585, 16.619], [-6.803, 8.275, 15.561], [-11.429, 5.312, 15.982], [-10.577, 8.143, 16.008], [-5.473, 5.441, 15.554], [-13.598, 8.42, 16.574], [-6.938, 5.477, 19.287], [-5.273, 8.309, 19.28], [-10.385, 5.273, 19.182], [-8.341, 8.35, 18.316], [-13.698, 5.525, 18.256], [-11.659, 8.101, 19.168], [-6.932, 7.254, 21.852], [-5.299, 10.084, 21.852], [-10.198, 7.254, 21.852], [-8.565, 10.084, 21.852], [-13.464, 7.254, 21.852], [-11.831, 10.084, 21.852], [-8.565, 6.127, 24.551], [-6.932, 8.957, 24.551], [-11.831, 6.127, 24.551], [-10.198, 8.957, 24.551], [-5.299, 6.127, 24.551], [-13.464, 8.957, 24.551]]}, "structure_relaxed_by_DFT": {"cell_angstrom": [[0.0, 5.66, 0.0], [-9.797, 0.0, 0.0], [0.0, 0.0, 30.051]], "elements": ["O", "O", "O", "O", "W", "W", "W", "W", "O", "O", "O", "O", "O", "O", "O", "O", "W", "W", "W", "W", "O", "O", "O", "O", "O", "O", "O", "O", "W", "W", "W", "W", "O", "O", "O", "O", "O", "O", "O", "O", "W", "W", "W", "W", "O", "O", "O", "O", "In", "In", "In", "In", "In", "In", "In", "In", "In", "In", "In", "In", "In", "In", "In", "In", "In", "In", "In", "In", "In", "In", "In", "In"], "positions_angstrom": [[-1.334, 4.989, 5.501], [-6.232, 4.989, 5.501], [-1.116, 2.159, 5.5], [-6.015, 2.159, 5.5], [-0.146, 0.552, 6.256], [-5.044, 0.552, 6.256], [-2.304, 3.383, 6.255], [-7.203, 3.383, 6.255], [-3.549, 1.851, 6.683], [-8.447, 1.851, 6.683], [-3.8, 4.68, 6.681], [-8.698, 4.68, 6.681], [-1.368, 3.849, 7.868], [-6.266, 3.849, 7.868], [-1.082, 1.018, 7.869], [-5.981, 1.018, 7.869], [-2.514, 2.26, 8.403], [-7.413, 2.26, 8.403], [-4.834, 5.09, 8.404], [-9.732, 5.09, 8.404], [-3.93, 3.421, 9.163], [-8.828, 3.421, 9.163], [-3.418, 0.591, 9.163], [-8.316, 0.591, 9.163], [-1.494, 2.272, 10.216], [-6.386, 2.264, 10.198], [-0.954, 5.102, 10.216], [-5.86, 5.094, 10.198], [-0.044, 3.403, 11.009], [-4.937, 3.407, 10.985], [-2.404, 0.573, 11.008], [-7.309, 0.577, 10.984], [-3.841, 1.801, 11.502], [-8.737, 1.802, 11.496], [-3.508, 4.632, 11.496], [-8.404, 4.631, 11.502], [-1.38, 1.021, 12.66], [-6.274, 1.017, 12.604], [-1.068, 3.85, 12.661], [-5.971, 3.847, 12.605], [-2.53, 5.098, 13.208], [-7.422, 5.118, 13.187], [-4.824, 2.288, 13.185], [-9.714, 2.267, 13.209], [-3.513, 3.469, 13.852], [-8.32, 3.431, 13.825], [-3.924, 0.602, 13.825], [-8.731, 0.64, 13.849], [-8.467, 5.643, 16.384], [-6.909, 8.363, 15.575], [-11.506, 5.571, 16.031], [-10.513, 8.401, 16.043], [-5.343, 5.536, 15.571], [-13.567, 8.476, 16.357], [-6.98, 5.48, 19.112], [-5.24, 8.311, 19.11], [-10.306, 5.73, 19.028], [-8.362, 8.386, 18.402], [-13.666, 5.554, 18.373], [-11.736, 8.564, 19.019], [-6.93, 7.198, 21.763], [-5.297, 10.028, 21.763], [-10.196, 7.198, 21.763], [-8.563, 10.028, 21.763], [-13.461, 7.198, 21.763], [-11.828, 10.028, 21.763], [-8.563, 6.071, 24.463], [-6.93, 8.901, 24.463], [-11.828, 6.071, 24.463], [-10.196, 8.901, 24.463], [-5.297, 6.071, 24.463], [-13.461, 8.901, 24.463]]}, "run_times": ["search of a film's placings with PET-MAD (72 atoms): 75 s on 16 vCPUs (AMD EPYC).", "r²SCAN+rVV10 relaxation of a slab, 5 runs (24 to 72 atoms): 27 to 221 s each on 16 vCPUs (AMD EPYC)."]}